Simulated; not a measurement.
{"material": "monolayer SnS on CuZn(110)", "family": "contacts to monolayer semiconductors", "design": {"channel": "SnS", "contact": "CuZn", "face": null}, "system": "monolayer SnS on CuZn(110)", "channel": "SnS", "contact": "CuZn", "contact_structure": "B2", "contact_face": "(110)", "method": "One unstrained sheet on a slab of the contact, relaxed in r²SCAN+rVV10 by our DFT code, with 0.1 eV of Gaussian smearing, from a structure that the learned potential PET-MAD had chosen and relaxed. The free sheet's HSE06 band edges, with spin–orbit shifts from r²SCAN in VASP, are placed by the electrostatic potential at the sheet's innermost atoms. The values are the cells' weighted mean.", "check_against_measurements": {"summary": "Against published spectra of 18 monolayers on clean conductors (such as those of Bruix et al.), hole barriers were 0.20 eV off (root mean square, and 0.64 at worst), and the change from one channel to another 0.13 eV off, while three monolayer transistors' electron barriers (Xing et al. and Liu et al.) were 0.16 to 0.63 eV under the calculated ones. The change from one contact to another is much less sure: in those spectra it was 0.23 eV off, no better than predicting no change (0.20), and in devices, mostly of thicker flakes that were calculated as one sheet, it was 0.34 eV off against 0.42, a gain that rests on one laboratory's series, with only 5 of 14 large calculated changes measured at half their size or more. One more measured contact gave no result, as its relaxation didn't settle. A later comparison, with one spectrum each of MoSSe, WSSe, PtTe₂, phosphorene, arsenene and PbI₂ (such as that of Sakano et al.), was worse: their hole barriers were 0.38 eV off (0.73 for phosphorene), and a change of channel 0.41 eV, against 0.73 for predicting none. Beyond those, only the dichalcogenides of Mo and W, PtSe₂, InSe and GaSe were compared. The other properties, the metallic compounds and most of the other contacts weren't.", "properties": {"electron barrier": {"bar": "missed, with an error of 0.23 eV in a change of contact in spectra, against 0.20 for predicting no change, though it met the bar in devices and, over all the spectra, for a change of channel", "least_change_taken_as_resolved": "0.45 eV"}, "hole barrier": {"bar": "missed, with an error of 0.23 eV in a change of contact in spectra, against 0.20 for predicting no change, though it met the bar in devices and, over all the spectra, for a change of channel", "least_change_taken_as_resolved": "0.45 eV"}}, "failed": {"a barrier's change between two contacts, against spectra": "an error in a change of 0.23 eV, against a bar of 0.40 and 0.20 for predicting no change, though it beat that against devices"}}, "limits": "This is an ideal, clean and static contact to an undoped sheet, unlike a metal that is evaporated straight onto one. The free sheet's edges are moved rigidly, which leaves out the contact's screening of the gap and the mixing of their states. Barriers read from transistors can be far lower. Only pure Fe, Co and Ni have spin, and no charge density wave is looked for. The sheet can shift one thin slab's work function by up to about 0.3 eV.", "caution": "Some of these results are doubtful; see the notes after them.", "definitions": "The electron barrier is the sheet's conduction edge less the Fermi level, and the hole barrier the Fermi level less its valence edge. The spacing is between the two facing planes of atoms. The work of separation parts the two without letting either relax.", "free_sheet": {"structure": "puckered", "lattice_A": [3.959, 4.351], "ionisation_energy_eV": 5.134, "electron_affinity_eV": 2.996}, "values": {"electron_barrier_eV": 0.986, "hole_barrier_eV": 1.151, "work_function_of_slab_underside_eV": 4.84, "vacuum_level_change_on_adding_sheet_eV": -0.613, "rigid_work_of_separation_J_per_m2": 0.816, "spacing_between_outer_planes_A": 2.642}, "cells": [{"contact_thickness": "5 planes", "contact_strains": [-0.0018, -0.0365], "area_A2": 34.45, "weight": 0.5, "values": {"electron_barrier_eV": 1.005, "hole_barrier_eV": 1.133, "work_function_of_slab_underside_eV": 4.858, "vacuum_level_change_on_adding_sheet_eV": -0.616, "rigid_work_of_separation_J_per_m2": 0.797, "spacing_between_outer_planes_A": 2.683}, "largest_force_eV_per_A": 0.013, "structure_from_learned_potential": {"cell_A": [[3.959, 0.0, 0.0], [0.0, 8.701, 0.0], [0.0, 0.0, 28.465]], "symbols": ["Sn", "Sn", "S", "S", "Sn", "Sn", "S", "S", "Zn", "Zn", "Zn", "Cu", "Cu", "Cu", "Zn", "Zn", "Zn", "Cu", "Cu", "Cu", "Zn", "Zn", "Zn", "Cu", "Cu", "Cu", "Zn", "Zn", "Zn", "Cu", "Cu", "Cu", "Zn", "Zn", "Zn", "Cu", "Cu", "Cu"], "positions_A": [[2.018, 7.472, 18.382], [3.996, 9.869, 21.298], [2.019, 8.132, 20.896], [3.994, 10.265, 18.72], [2.013, 12.015, 18.352], [3.995, 14.141, 21.465], [2.018, 12.435, 21.016], [3.996, 14.494, 18.905], [0.003, 0.011, 15.589], [0.003, 2.9, 15.54], [0.003, 5.791, 15.584], [1.981, 1.453, 15.691], [1.983, 4.329, 15.853], [1.983, 7.272, 15.785], [1.98, 0.0, 13.698], [1.98, 2.9, 13.698], [1.98, 5.801, 13.698], [0.0, 1.45, 13.367], [0.0, 4.351, 13.367], [0.0, 7.251, 13.367], [0.0, 0.0, 11.277], [0.0, 2.9, 11.277], [0.0, 5.801, 11.277], [1.98, 1.45, 11.635], [1.98, 4.351, 11.635], [1.98, 7.251, 11.635], [1.98, 0.0, 9.503], [1.98, 2.9, 9.503], [1.98, 5.801, 9.503], [0.0, 1.45, 9.15], [0.0, 4.351, 9.15], [0.0, 7.251, 9.15], [0.0, 0.0, 7.0], [0.0, 2.9, 7.0], [0.0, 5.801, 7.0], [1.98, 1.45, 7.409], [1.98, 4.351, 7.409], [1.98, 7.251, 7.409]]}, "structure_after_dft": {"cell_A": [[3.959, 0.0, 0.0], [0.0, 8.701, 0.0], [0.0, 0.0, 28.465]], "symbols": ["Sn", "Sn", "S", "S", "Sn", "Sn", "S", "S", "Zn", "Zn", "Zn", "Cu", "Cu", "Cu", "Zn", "Zn", "Zn", "Cu", "Cu", "Cu", "Zn", "Zn", "Zn", "Cu", "Cu", "Cu", "Zn", "Zn", "Zn", "Cu", "Cu", "Cu", "Zn", "Zn", "Zn", "Cu", "Cu", "Cu"], "positions_A": [[1.984, 7.587, 18.322], [3.964, 9.916, 21.232], [1.984, 8.172, 20.872], [3.964, 10.327, 18.635], [1.985, 12.114, 18.308], [3.964, 14.207, 21.361], [1.984, 12.488, 20.974], [3.964, 14.579, 18.763], [0.003, 0.02, 15.64], [0.003, 2.884, 15.635], [0.003, 5.792, 15.745], [1.983, 1.453, 15.51], [1.983, 4.327, 15.641], [1.983, 7.265, 15.622], [1.98, 0.0, 13.548], [1.98, 2.9, 13.548], [1.98, 5.801, 13.548], [0.0, 1.45, 13.534], [0.0, 4.351, 13.534], [0.0, 7.251, 13.534], [0.0, 0.0, 11.444], [0.0, 2.9, 11.444], [0.0, 5.801, 11.444], [1.98, 1.45, 11.526], [1.98, 4.351, 11.526], [1.98, 7.251, 11.526], [1.98, 0.0, 9.485], [1.98, 2.9, 9.485], [1.98, 5.801, 9.485], [0.0, 1.45, 9.325], [0.0, 4.351, 9.325], [0.0, 7.251, 9.325], [0.0, 0.0, 7.14], [0.0, 2.9, 7.14], [0.0, 5.801, 7.14], [1.98, 1.45, 7.449], [1.98, 4.351, 7.449], [1.98, 7.251, 7.449]]}}, {"contact_thickness": "6 planes", "contact_strains": [-0.0018, -0.0365], "area_A2": 34.45, "weight": 0.5, "values": {"electron_barrier_eV": 0.968, "hole_barrier_eV": 1.17, "work_function_of_slab_underside_eV": 4.822, "vacuum_level_change_on_adding_sheet_eV": -0.61, "rigid_work_of_separation_J_per_m2": 0.836, "spacing_between_outer_planes_A": 2.601}, "largest_force_eV_per_A": 0.038, "structure_from_learned_potential": {"cell_A": [[3.959, 0.0, 0.0], [0.0, 8.701, 0.0], [0.0, 0.0, 30.414]], "symbols": ["Sn", "Sn", "S", "S", "Sn", "Sn", "S", "S", "Zn", "Zn", "Zn", "Cu", "Cu", "Cu", "Zn", "Zn", "Zn", "Cu", "Cu", "Cu", "Zn", "Zn", "Zn", "Cu", "Cu", "Cu", "Zn", "Zn", "Zn", "Cu", "Cu", "Cu", "Zn", "Zn", "Zn", "Cu", "Cu", "Cu", "Zn", "Zn", "Zn", "Cu", "Cu", "Cu"], "positions_A": [[1.978, 0.647, 20.354], [3.956, 2.759, 23.414], [1.979, 1.052, 23.03], [3.956, 3.122, 20.803], [1.976, 4.857, 20.331], [3.954, 7.143, 23.341], [1.979, 5.43, 22.921], [3.957, 7.583, 20.754], [0.002, -0.04, 17.936], [0.001, 2.898, 18.018], [0.002, 5.835, 17.95], [1.98, 1.421, 17.698], [1.981, 4.363, 17.631], [1.981, 7.26, 17.535], [1.98, 0.0, 15.505], [1.98, 2.9, 15.505], [1.98, 5.801, 15.505], [0.0, 1.45, 15.881], [0.0, 4.351, 15.881], [0.0, 7.251, 15.881], [0.0, 0.0, 13.741], [0.0, 2.9, 13.741], [0.0, 5.801, 13.741], [1.98, 1.45, 13.37], [1.98, 4.351, 13.37], [1.98, 7.251, 13.37], [1.98, 0.0, 11.282], [1.98, 2.9, 11.282], [1.98, 5.801, 11.282], [0.0, 1.45, 11.653], [0.0, 4.351, 11.653], [0.0, 7.251, 11.653], [0.0, 0.0, 9.513], [0.0, 2.9, 9.513], [0.0, 5.801, 9.513], [1.98, 1.45, 9.15], [1.98, 4.351, 9.15], [1.98, 7.251, 9.15], [1.98, 0.0, 7.0], [1.98, 2.9, 7.0], [1.98, 5.801, 7.0], [0.0, 1.45, 7.416], [0.0, 4.351, 7.416], [0.0, 7.251, 7.416]]}, "structure_after_dft": {"cell_A": [[3.959, 0.0, 0.0], [0.0, 8.701, 0.0], [0.0, 0.0, 30.414]], "symbols": ["Sn", "Sn", "S", "S", "Sn", "Sn", "S", "S", "Zn", "Zn", "Zn", "Cu", "Cu", "Cu", "Zn", "Zn", "Zn", "Cu", "Cu", "Cu", "Zn", "Zn", "Zn", "Cu", "Cu", "Cu", "Zn", "Zn", "Zn", "Cu", "Cu", "Cu", "Zn", "Zn", "Zn", "Cu", "Cu", "Cu", "Zn", "Zn", "Zn", "Cu", "Cu", "Cu"], "positions_A": [[1.98, 0.695, 20.392], [3.959, 2.763, 23.456], [1.979, 1.05, 23.096], [3.959, 3.114, 20.824], [1.98, 4.82, 20.333], [3.959, 7.167, 23.292], [1.98, 5.433, 22.866], [3.96, 7.619, 20.715], [-0.0, -0.027, 17.883], [-0.0, 2.886, 17.982], [-0.0, 5.823, 17.85], [1.979, 1.429, 17.674], [1.98, 4.345, 17.647], [1.98, 7.268, 17.534], [1.98, 0.0, 15.527], [1.98, 2.9, 15.527], [1.98, 5.801, 15.527], [0.0, 1.45, 15.805], [0.0, 4.351, 15.805], [0.0, 7.251, 15.805], [0.0, 0.0, 13.696], [0.0, 2.9, 13.696], [0.0, 5.801, 13.696], [1.98, 1.45, 13.418], [1.98, 4.351, 13.418], [1.98, 7.251, 13.418], [1.98, 0.0, 11.339], [1.98, 2.9, 11.339], [1.98, 5.801, 11.339], [0.0, 1.45, 11.627], [0.0, 4.351, 11.627], [0.0, 7.251, 11.627], [0.0, 0.0, 9.512], [0.0, 2.9, 9.512], [0.0, 5.801, 9.512], [1.98, 1.45, 9.202], [1.98, 4.351, 9.202], [1.98, 7.251, 9.202], [1.98, 0.0, 7.04], [1.98, 2.9, 7.04], [1.98, 5.801, 7.04], [0.0, 1.45, 7.435], [0.0, 4.351, 7.435], [0.0, 7.251, 7.435]]}}], "notes_on_the_results": {"known_limit": "For monolayer SnS on CuZn(110), the barriers depend on where in the sheet its HSE06 edges are lined up. If r²SCAN+rVV10's potential is read at the face that is away from the contact, in place of the innermost atoms, the electron barrier is about 0.14 eV higher, and the hole barrier as much lower, which is 6% of the sheet's gap. Which reading is the better is untested here, so that is an uncertainty, and not a correction. Both come from the same runs of our DFT code, and differ because the contact doesn't shift the potential evenly through the sheet.", "notes": ["some of the sheet's atoms lie about a bond's length from the contact's, so mixed states may lie in its gap"]}, "run_times": ["starting structure from the learned potential PET-MAD, 2 runs (38 to 44 atoms): 35 to 47 s each on 16 vCPUs (AMD EPYC, Intel Xeon).", "r²SCAN+rVV10 relaxation in our DFT code, 2 runs (38 to 44 atoms): 101 to 159 s each on 16 vCPUs (AMD EPYC).", "r²SCAN+rVV10 single point in our DFT code, 2 runs (38 to 44 atoms): 135 to 151 s each on 16 vCPUs (AMD EPYC, Intel Xeon).", "r²SCAN+rVV10 single points on the whole and its two parts in our DFT code, 2 runs (38 to 44 atoms): 97 to 199 s each on 16 vCPUs (AMD EPYC)."]}